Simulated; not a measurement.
{"formula": "CaAg2TeSe4", "space_group": "Imma", "property": "relaxed structure and formation energy", "method": {"name": "r²SCAN", "program": "dft", "known_error": "On compounds other than oxides and halides in our tests, it missed measured formation enthalpies by 0.06 eV per atom and volumes by 1.6% on average. Its competing phases and elements may have used any of our builds. Put on one zero, their energies agreed within 0.13 meV per atom in nine of ten, but about one magnetic run in fifty ended in another state."}, "notes": ["A learned potential took the relaxation's first steps, and DFT finished it. No distortion of lower symmetry was looked for, except any that an order of spins or orbitals brings, so the crystal may be unstable against one.", "The values with spin–orbit coupling rest on a further run, with no atom moved. All the others leave it out.", "The hull is built from a list of measured and predicted phases of these elements, in the same method. Most of those were relaxed by a learned potential and then loosely by DFT, which in a few left the potential's cell as it was.", "In our tests the cohesive energies of 22 transition metals missed by 0.4 eV per atom on average, and a compound carries its elements' errors in proportion.", "The states at the Fermi level are averaged over about 0.1 eV.", "A label such as Ag1 counts that element's sites, in the structure's order.", "The formation energy is relative to fcc Ag, fcc Ca, trigonal Te and trigonal Se.", "Our list of phases has no other structure of this formula, so none was compared.", "r²SCAN puts Cu's and Ag's filled d levels too high, so such a compound's gap is typically 0.6 to 1.1 eV too narrow, and can close."], "values": {"formation_energy_eV_per_atom": -0.565, "energy_above_hull_meV_per_atom": 78, "cohesive_energy_eV_per_atom": 3.09, "band_gap_eV": 0.0, "states_at_fermi_level_per_eV_per_atom": 0.16, "unenhanced_sommerfeld_coefficient_mJ_per_K2_per_mol_of_atoms": 0.38, "density_g_per_cm3": 6.07, "volume_Å3_per_atom": 23.9, "magnetic_order": "none", "formation_energy_with_spin_orbit_eV_per_atom": -0.56, "band_gap_with_spin_orbit_eV": 0.0, "states_at_fermi_level_with_spin_orbit_per_eV_per_atom": 0.17, "dimensions_of_bonding": 3, "is_polar": false, "nearest_neighbours_Å": {"Ag–Se": 2.82, "Te–Se": 2.84, "Ca–Se": 2.92}, "neighbours": {"Ag1": "6 Se (4 at 2.82 and 2 at 2.89 Å) [AgSe₆ octahedron]", "Ag2": "6 Se (4 at 2.84 and 2 at 2.98 Å) [AgSe₆ octahedron]", "Ca": "6 Se (4 at 2.92 and 2 at 2.93 Å) [CaSe₆ octahedron]", "Te": "6 Se (2 at 2.84 and 4 at 2.89 Å) [TeSe₆ octahedron]", "Se1": "3 Ag (2 at 2.84 and 1 at 2.89 Å), 2 Te at 2.89 Å and 1 Ca at 2.93 Å", "Se2": "3 Ag (2 at 2.82 and 1 at 2.98 Å), 1 Te at 2.84 Å and 2 Ca at 2.92 Å"}, "lowest_mixture_of_other_formulas": [{"formula": "Ag2TeSe3", "space_group": "Cc", "share_of_atoms": 0.75, "formation_energy_eV_per_atom": -0.082, "structure_is_by_analogy": true}, {"formula": "CaSe", "space_group": "Fm-3m", "share_of_atoms": 0.25, "formation_energy_eV_per_atom": -2.324, "structure_is_from": "the Materials Project"}], "energy_above_that_mixture_meV_per_atom": 78}, "structure": {"cell": {"a": 8.058, "b": 8.152, "c": 11.643}, "sites": [["Ag", "4a", 0, 0, 0], ["Ag", "4c", 0.25, 0.25, 0.25], ["Ca", "4b", 0, 0, 0.5], ["Te", "4d", 0.25, 0.25, 0.75], ["Se", "8h", 0, 0.004, 0.2482], ["Se", "8i", 0.2411, 0.25, 0.994]], "relaxed_in": "r²SCAN", "before_relaxation": {"source": "a calculated one from the Alexandria database", "space_group": "Imma", "cell": {"a": 8.073, "b": 8.21, "c": 11.742}, "sites": [["Ag", "4a", 0, 0, 0], ["Ag", "4c", 0.25, 0.25, 0.25], ["Ca", "4b", 0, 0, 0.5], ["Te", "4d", 0.25, 0.25, 0.75], ["Se", "8h", 0, 0.0042, 0.2484], ["Se", "8i", 0.2396, 0.25, 0.9936]]}}, "notes_on_the_results": {"notes": ["Through its 6 Se, Ag1 shares edges with 6 Ag, 2 Ca and 4 Te, and corners with 6 Ca. Through its 6 Se, Ag2 shares edges with 6 Ag, 4 Ca and 2 Te, and corners with 6 Te. Through its 6 Se, Ca shares edges with 6 Ag, 2 Ca and 4 Te, and corners with 6 Ag. Through its 6 Se, Te shares edges with 6 Ag, 4 Ca and 2 Te, and corners with 6 Ag.", "No lower state came from starting with parallel spins.", "It has no gap, as the valence and conduction bands overlap, by at least 0.27 eV.", "With spin–orbit coupling it has no gap, as the valence and conduction bands overlap by at least 0.26 eV. Without it there is none, as they overlap by at least 0.27 eV. The two overlaps come from different k-points, so a change in them needn't all be the coupling's."]}, "run_times": {"relaxation_and_ground_state": ["The learned potential PET-MAD, first guess at the structure, which DFT may not use (16 atoms): 18 s on 4 vCPUs (AMD EPYC).", "r²SCAN single point, 2 runs (16 atoms): 33 s (3×3×3 k-mesh, spin-polarised) and 43 s (108 k-points, light settings) on 4 vCPUs (Intel Xeon).", "r²SCAN single point, 3 runs (16 atoms): from 22 s to 31 s (both of those: 108 k-points, spin-polarised, light settings) on 16 vCPUs (Intel Xeon), summing to 81 s.", "r²SCAN relaxation (16 atoms, 5×5×5 k-mesh, 6 steps): 25 s on 16 vCPUs (Intel Xeon).", "r²SCAN single point with band energies, 4 runs (16 atoms, 5×5×5 k-mesh): from 14 s (bands at 10 k-points) to 46 s (bands at 324 k-points) on 16 vCPUs (Intel Xeon), summing to 1.9 min.", "r²SCAN single point with density of states (16 atoms, 48 k-points, 384-point k-mesh for the density of states): 13 s on 16 vCPUs (AMD EPYC).", "r²SCAN+SOC single point with density of states (16 atoms, 48 k-points, 384-point k-mesh for the density of states): 60 s on 16 vCPUs (Intel Xeon).", "r²SCAN+SOC single point with band energies (16 atoms, 48 k-points, bands at 11 k-points): 13 s on 16 vCPUs (AMD EPYC).", "Together these used 87 vCPU-minutes."]}}